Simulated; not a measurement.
{"material": "Hf0.5Zr0.5O2 with Te on 6.25% of the cation sites, stress-free", "series": ["Hf0.5Zr0.5O2 with 2 X on cation sites, in a cell of 32 formula units, stress-free: the element X changes", "Hf0.5Zr0.5O2 with n Te on cation sites, in a cell of 32 formula units, stress-free: the number n changes", "Fluorite oxides with 2 Te on cation sites, in a cell of 32 formula units, stress-free: the host changes"], "method": "Plane-wave PAW DFT in our DFT code, with static nuclei, in a neutral periodic cell of 32 formula units, Hf15Zr15Te2O64. Structures were searched with the learned potential PET-MAD, which also proposed the steps, and relaxed on r²SCAN+rVV10's forces at the k-point (¼, ¼, ¼). Values in r²SCAN, PBEsol and LDA are each relaxed again in that functional, on its own lattice, and HSE06's are single points on the r²SCAN+rVV10 structures. Energies, gaps and charges are taken on four k-points that include Γ, after a search for lower electronic states, which also tries spin in the main method, and in the others if the gap is narrow. A gap is between the last filled and the first empty level there, a defect's included. The smooth cutoff is centred at 570 eV, or 510 eV in HSE06. The cell's edges are free and its angles held, but for the monoclinic phase's own. The polar phase's long axis is a, its polar and spacer layers alternate along b, and its polar axis is c. Space groups are those of the pure oxides. Each phase was tested for a plateau by relaxing its atoms further, towards 0.001 eV/Å, and then its cell if they moved, and any fall of over 0.5 meV per formula unit was kept. The cations are in one fixed quasi-random arrangement. Coordinations are Hoppe's effective ones, with their weighted bond lengths. The search for the tetragonal phase leans against forms in which Hf and Zr lose their eighth bond, and of two searches for a sevenfold phase, one that keeps it whole is preferred to one that half collapses. Two cells' levels are lined up by the mean electrostatic potential at their O atoms. There is no vibrational, surface or interface energy.", "known_errors": ["The checks against measurements give mean differences, for r²SCAN+rVV10 unless another method is named. Our marks were set beforehand. A value's is in brackets, and changes between compositions or stresses have to be within 50% of their size, with 80% going the right way.", "The polar phase's lattice constants, against measured ones of HfO2 with Ce, Y or Zr and of ZrO2: 0.6% off on 16 values (mark 1%). This met our marks.", "The HSE06 gap, against a film of Hf0.5Zr0.5O2: 6% too high on 1 value (mark 10%). This met our marks.", "The tetragonal phase's energy over the monoclinic's at 0 K, against the heats of that change in hot HfO2 and ZrO2: 28% too high on 2 values (mark 30%); the change is 98% off. This missed our marks.", "Whether the dopants with which one lab found a high remanent polarisation (Y, La, Sr, Ba, Nd, Sm and Er) favour polar over monoclinic HfO2, at 6.25%, more than those with a low one (Al, Ga, In, Mg, Co and Ni): 42 of 42 pairs go the right way. This met our marks. The order within either group wasn't tested.", "Which way HfO2's phases move with more Y, Sr, Ba, Mg or Ce, against experiment: 5 of 6 go the right way. This met our marks. The wrong one is Mg's.", "Other dopants weren't checked, nor the effects of vacancies or strain.", "VASP's r²SCAN+rVV10 differs by 6% on 23 energies (of 36 meV per formula unit on average).", "In undoped crystals, on 33 energies (of 47 meV per formula unit on average), the differences from the RPA are 6% for r²SCAN+rVV10, 33% for r²SCAN, 13% for PBEsol, 35% for LDA and 50% for HSE06.", "A doped cell's stress-free phases are searched twice, the second time harder. So a lower form may remain.", "Another quasi-random arrangement of the dopants changed 84 energies between phases by 24% on average, and 28 meV per formula unit at most."], "doubts": ["Some of these results are doubtful; see the notes after them."], "energy_over_the_polar_phase_meV_per_formula_unit": {"monoclinic (P2₁/c)": {"r²SCAN+rVV10": -38.7, "r²SCAN": -56.6, "PBEsol": -56.7, "LDA": -44.3, "HSE06": -70.1, "methods_agree_on_the_sign": "yes"}, "antipolar orthorhombic (Pbca)": {"r²SCAN+rVV10": -4.8, "r²SCAN": -1.5, "PBEsol": -5.6, "LDA": -7.8, "HSE06": 0.6, "methods_agree_on_the_sign": "too close to tell"}, "tetragonal (P4₂/nmc)": {"r²SCAN+rVV10": 69.3, "r²SCAN": 68.1, "PBEsol": 63.1, "LDA": 54.2, "HSE06": 66.7, "methods_agree_on_the_sign": "yes"}, "non-polar orthorhombic (Pbcn)": {"r²SCAN+rVV10": 97.0, "r²SCAN": 56.4, "PBEsol": 88.0, "HSE06": 31.6, "methods_agree_on_the_sign": "yes among these, but there is no value in LDA"}}, "lowest_of_these": {"r²SCAN+rVV10": "monoclinic", "r²SCAN": "monoclinic", "PBEsol": "monoclinic", "LDA": "monoclinic", "HSE06": "monoclinic"}, "r²SCAN+rVV10_over_the_polar_phase_in_two_other_quasi_random_arrangements_searched_once_meV_per_formula_unit": [{"monoclinic": -36.3, "antipolar": 0.4, "tetragonal": 71.3, "Pbcn": 94.7}, {"monoclinic": -39.0, "antipolar": -5.7, "tetragonal": 67.5, "Pbcn": 90.2}], "changes": {"from": "Hf0.5Zr0.5O2, stress-free", "the monoclinic (P2₁/c) phase's energy over the polar phase's, in meV per formula unit": {"r²SCAN+rVV10": 0.2, "r²SCAN": -0.9, "PBEsol": -0.3, "LDA": -0.1, "HSE06": -4.5, "methods_agree_on_the_sign": "too close to tell"}, "the antipolar orthorhombic (Pbca) phase's energy over the polar phase's, in meV per formula unit": {"r²SCAN+rVV10": 12.0, "r²SCAN": 11.5, "PBEsol": 8.4, "LDA": 8.1, "HSE06": 11.1, "methods_agree_on_the_sign": "yes"}, "the tetragonal (P4₂/nmc) phase's energy over the polar phase's, in meV per formula unit": {"r²SCAN+rVV10": 15.4, "r²SCAN": 11.7, "PBEsol": 12.6, "LDA": 15.0, "HSE06": 12.5, "methods_agree_on_the_sign": "yes"}, "the non-polar orthorhombic (Pbcn) phase's energy over the polar phase's, in meV per formula unit": {"r²SCAN+rVV10": 8.7, "r²SCAN": 9.9, "PBEsol": 2.5, "HSE06": 12.1, "methods_agree_on_the_sign": "yes among these, but there is no value in LDA"}, "the polar phase's gap, in eV": {"r²SCAN+rVV10": -0.94, "r²SCAN": -0.9, "PBEsol": -0.78, "LDA": -0.84, "HSE06": -1.17, "methods_agree_on_the_sign": "yes"}, "the polar phase's last filled and first empty levels, in eV": {"HSE06": [1.16, -0.01]}}, "phases": {"polar orthorhombic (Pca2₁)": {"search": "PET-MAD relaxed 51 starts, of which 51 kept this phase, and r²SCAN+rVV10 refined 2.", "r²SCAN+rVV10": {"a_b_c_A": [5.276, 5.055, 5.074], "volume_per_cation_site_A3": 33.83, "by_element": {"Te": {"coordination": 4.5, "bond_A": 2.06, "bader_charge_e": 2.48}, "Hf": {"coordination": 6.8, "bond_A": 2.135, "bader_charge_e": 2.73}, "Zr": {"coordination": 6.8, "bond_A": 2.148, "bader_charge_e": 2.69}, "O": {"coordination": 3.4, "bond_A": 2.136, "bader_charge_e": -1.35}}, "mean_anion_shifts_from_fluorite_A": {"tetragonal_along_a": 0.358, "polar_along_c": 0.279, "antipolar_along_c": 0.297}, "rms_shift_from_the_pure_phase_A": 0.09}, "r²SCAN": {"a_b_c_A": [5.292, 5.067, 5.089]}, "PBEsol": {"a_b_c_A": [5.265, 5.05, 5.068]}, "LDA": {"a_b_c_A": [5.22, 5.013, 5.026]}, "gap_eV": {"r²SCAN+rVV10": 3.64, "r²SCAN": 3.68, "PBEsol": 3.25, "LDA": 3.21, "HSE06": 4.55}}, "monoclinic (P2₁/c)": {"search": "PET-MAD relaxed 51 starts, of which 51 kept this phase, and r²SCAN+rVV10 refined 2.", "r²SCAN+rVV10": {"a_b_c_A": [5.317, 5.135, 5.207], "angles_deg": [90.0, 90.0, 99.2], "volume_per_cation_site_A3": 35.09, "by_element": {"Te": {"coordination": 4.0, "bond_A": 2.023, "bader_charge_e": 2.49}, "Hf": {"coordination": 6.7, "bond_A": 2.131, "bader_charge_e": 2.72}, "Zr": {"coordination": 6.7, "bond_A": 2.142, "bader_charge_e": 2.69}, "O": {"coordination": 3.4, "bond_A": 2.134, "bader_charge_e": -1.35}}}, "r²SCAN": {"a_b_c_A": [5.347, 5.157, 5.205], "angles_deg": [90.0, 90.0, 99.3]}, "PBEsol": {"a_b_c_A": [5.315, 5.133, 5.197], "angles_deg": [90.0, 90.0, 99.5]}, "LDA": {"a_b_c_A": [5.264, 5.09, 5.163], "angles_deg": [90.0, 90.0, 99.5]}, "gap_eV": {"r²SCAN+rVV10": 3.52, "r²SCAN": 3.59, "PBEsol": 3.12, "LDA": 3.04, "HSE06": 4.42}, "last_filled_and_first_empty_levels'_shifts_from_the_polar_phase_eV": {"HSE06": [-0.1, -0.22]}}, "antipolar orthorhombic (Pbca)": {"search": "PET-MAD relaxed 51 starts, of which 51 kept this phase, and r²SCAN+rVV10 refined 2.", "r²SCAN+rVV10": {"a_b_c_A": [5.256, 5.031, 5.086], "volume_per_cation_site_A3": 33.62, "by_element": {"Te": {"coordination": 4.6, "bond_A": 2.078, "bader_charge_e": 2.48}, "Hf": {"coordination": 6.9, "bond_A": 2.138, "bader_charge_e": 2.73}, "Zr": {"coordination": 6.8, "bond_A": 2.15, "bader_charge_e": 2.69}, "O": {"coordination": 3.4, "bond_A": 2.14, "bader_charge_e": -1.35}}}, "r²SCAN": {"a_b_c_A": [5.266, 5.046, 5.102]}, "PBEsol": {"a_b_c_A": [5.247, 5.025, 5.079]}, "LDA": {"a_b_c_A": [5.207, 4.985, 5.036]}, "gap_eV": {"r²SCAN+rVV10": 3.48, "r²SCAN": 3.52, "PBEsol": 3.1, "LDA": 3.05, "HSE06": 4.38}, "last_filled_and_first_empty_levels'_shifts_from_the_polar_phase_eV": {"HSE06": [0.02, -0.15]}}, "tetragonal (P4₂/nmc)": {"search": "PET-MAD relaxed 51 starts, of which 51 kept this phase, and r²SCAN+rVV10 refined 6.", "r²SCAN+rVV10": {"a_b_c_A": [5.222, 5.093, 5.091], "volume_per_cation_site_A3": 33.85, "by_element": {"Te": {"coordination": 4.5, "bond_A": 2.065, "bader_charge_e": 2.5}, "Hf": {"coordination": 6.5, "bond_A": 2.132, "bader_charge_e": 2.73}, "Zr": {"coordination": 6.5, "bond_A": 2.145, "bader_charge_e": 2.7}, "O": {"coordination": 3.2, "bond_A": 2.136, "bader_charge_e": -1.35}}, "rms_shift_from_the_pure_phase_A": 0.17, "share_of_Hf_and_Zr_with_eight_bonds_of_those_that_vacancies_allow": 0.83}, "r²SCAN": {"a_b_c_A": [5.253, 5.109, 5.104]}, "PBEsol": {"a_b_c_A": [5.203, 5.085, 5.082]}, "LDA": {"a_b_c_A": [5.125, 5.036, 5.039]}, "gap_eV": {"r²SCAN+rVV10": 3.81, "r²SCAN": 3.84, "PBEsol": 3.44, "LDA": 3.32, "HSE06": 4.71}, "last_filled_and_first_empty_levels'_shifts_from_the_polar_phase_eV": {"HSE06": [-0.09, 0.08]}}, "non-polar orthorhombic (Pbcn)": {"search": "PET-MAD relaxed 51 starts, of which 51 kept this phase, and r²SCAN+rVV10 refined 2.", "r²SCAN+rVV10": {"a_b_c_A": [5.679, 4.985, 5.214], "volume_per_cation_site_A3": 36.9, "by_element": {"Te": {"coordination": 5.6, "bond_A": 2.129, "bader_charge_e": 2.5}, "Hf": {"coordination": 5.9, "bond_A": 2.084, "bader_charge_e": 2.74}, "Zr": {"coordination": 5.8, "bond_A": 2.096, "bader_charge_e": 2.7}, "O": {"coordination": 2.9, "bond_A": 2.092, "bader_charge_e": -1.35}}}, "r²SCAN": {"a_b_c_A": [5.727, 4.977, 5.242]}, "PBEsol": {"a_b_c_A": [5.699, 4.967, 5.216]}, "gap_eV": {"r²SCAN+rVV10": 3.51, "r²SCAN": 3.55, "PBEsol": 3.17, "HSE06": 4.35}, "last_filled_and_first_empty_levels'_shifts_from_the_polar_phase_eV": {"HSE06": [0.22, 0.02]}}}, "r²SCAN+rVV10_structure_of_the_polar_phase": {"cell_A": [[10.552, 0.0, 0.0], [0.0, 10.11, 0.0], [0.0, 0.0, 10.148]], "fractional_positions": {"Te": "0.0219 0.9916 0.0081; 0.2274 0.4915 0.2580", "Hf": "0.0166 0.0103 0.4990; 0.9833 0.2421 0.7521; 0.0109 0.5103 0.5029; 0.9798 0.7363 0.2498; 0.2699 0.2384 0.5014; 0.2667 0.7420 0.4975; 0.4875 0.2420 0.2514; 0.4848 0.2442 0.7511; 0.5172 0.5117 0.9975; 0.5165 0.5105 0.4998; 0.4850 0.7418 0.2505; 0.7335 0.0132 0.7494; 0.7646 0.2434 0.9989; 0.7679 0.2430 0.5000; 0.7627 0.7411 0.0012", "Zr": "0.9806 0.2372 0.2486; 0.0146 0.5165 0.9965; 0.9856 0.7432 0.7462; 0.2389 0.0123 0.2514; 0.2356 0.0142 0.7479; 0.2646 0.2427 0.9950; 0.2351 0.5098 0.7484; 0.2682 0.7361 0.0034; 0.5152 0.0098 0.9985; 0.5176 0.0090 0.5002; 0.4827 0.7439 0.7485; 0.7333 0.0097 0.2472; 0.7328 0.5078 0.2500; 0.7336 0.5094 0.7491; 0.7655 0.7452 0.5001", "O": "0.1349 0.1453 0.1249; 0.1175 0.1459 0.3744; 0.1349 0.1432 0.6194; 0.1307 0.1643 0.8629; 0.0640 0.4136 0.1861; 0.1836 0.4095 0.4289; 0.0664 0.4109 0.6784; 0.1868 0.4200 0.9396; 0.1162 0.6652 0.1151; 0.1114 0.6434 0.3768; 0.1338 0.6454 0.6214; 0.1183 0.6459 0.8683; 0.0613 0.9150 0.1821; 0.1825 0.9102 0.4295; 0.0651 0.9144 0.6839; 0.1854 0.9149 0.9374; 0.3857 0.1089 0.1252; 0.3686 0.1067 0.3765; 0.3849 0.1092 0.6249; 0.3690 0.1068 0.8739; 0.3104 0.3281 0.1951; 0.4337 0.3410 0.4324; 0.3156 0.3396 0.6794; 0.4328 0.3431 0.9304; 0.3965 0.6204 0.1153; 0.3722 0.6077 0.3782; 0.3827 0.6070 0.6239; 0.3683 0.6055 0.8724; 0.3151 0.8419 0.1833; 0.4331 0.8426 0.4302; 0.3144 0.8422 0.6766; 0.4306 0.8443 0.9256; 0.6317 0.1482 0.1248; 0.6177 0.1467 0.3752; 0.6351 0.1491 0.6257; 0.6125 0.1461 0.8753; 0.5614 0.4118 0.1796; 0.6818 0.4103 0.4316; 0.5643 0.4128 0.6821; 0.6835 0.4121 0.9298; 0.6362 0.6446 0.1259; 0.6167 0.6466 0.3754; 0.6334 0.6453 0.6248; 0.6160 0.6483 0.8761; 0.5664 0.9103 0.1801; 0.6843 0.9131 0.4316; 0.5661 0.9135 0.6809; 0.6880 0.9129 0.9312; 0.8752 0.1071 0.1262; 0.8678 0.1063 0.3753; 0.8854 0.1078 0.6222; 0.8533 0.1235 0.8637; 0.8157 0.3406 0.1800; 0.9332 0.3423 0.4286; 0.8182 0.3455 0.6748; 0.9347 0.3441 0.9309; 0.8790 0.6032 0.1259; 0.8654 0.6068 0.3756; 0.8841 0.6087 0.6241; 0.8649 0.6096 0.8738; 0.8159 0.8390 0.1812; 0.9341 0.8416 0.4312; 0.8165 0.8432 0.6836; 0.9390 0.8285 0.9415"}}, "notes_on_the_results": {"doubts": ["In LDA, the Pbcn phase relaxed to a structure nearer to the polar phase. It ended 0.07 Å rms from the pure polar phase, with 0 atoms over 0.7 Å from its sites, and 3% of the way to another variant of it."]}, "run_times": ["one phase's search with PET-MAD, and its r²SCAN+rVV10 relaxations in our DFT code, 20 runs (96 atoms): 117 to 965 s each on 8 vCPUs (AMD EPYC).", "tighter r²SCAN+rVV10 relaxations of the phases in our DFT code, 16 runs (96 atoms): 57 to 325 s each on 8 vCPUs (AMD EPYC, Intel Xeon).", "r²SCAN+rVV10 single points in our DFT code, with a search for lower electronic states and Bader charges (96 atoms): 920 s on 16 vCPUs (AMD EPYC).", "the phases, bands and saddle relaxed again in r²SCAN, in our DFT code, with steps from PET-MAD (96 atoms): 2,386 s on 8 vCPUs (Intel Xeon).", "tighter r²SCAN relaxations of the phases in our DFT code (96 atoms): 599 s on 8 vCPUs (Intel Xeon).", "r²SCAN single points in our DFT code, with a search for lower electronic states (96 atoms): 696 s on 16 vCPUs (Intel Xeon).", "the phases, bands and saddle relaxed again in PBEsol, in our DFT code, with steps from PET-MAD (96 atoms): 1,984 s on 8 vCPUs (Intel Xeon).", "tighter PBEsol relaxations of the phases in our DFT code (96 atoms): 255 s on 8 vCPUs (Intel Xeon).", "PBEsol single points in our DFT code, with a search for lower electronic states (96 atoms): 125 s on 16 vCPUs (AMD EPYC).", "the phases, bands and saddle relaxed again in LDA, in our DFT code, with steps from PET-MAD (96 atoms): 2,447 s on 8 vCPUs (AMD EPYC).", "tighter LDA relaxations of the phases in our DFT code (96 atoms): 218 s on 8 vCPUs (Intel Xeon).", "LDA single points in our DFT code, with a search for lower electronic states (96 atoms): 147 s on 16 vCPUs (Intel Xeon).", "HSE06 single points in our DFT code, with a search for lower electronic states, 2 runs (96 atoms): 79 to 81 s each on one H100.", "r²SCAN+rVV10 single points in our DFT code, with a search for lower electronic states, 3 runs (96 atoms): 190 to 310 s each on 16 vCPUs (AMD EPYC)."]}